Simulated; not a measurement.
{"material": "amorphous Al₈₀Mg₁₅Si₅ oxide", "family": "amorphous high-κ oxides", "design": {"base": "Al", "second": "Si", "second_percent": 5, "third": "Mg", "third_percent": 15, "fourth": null, "fourth_percent": 0, "nitrogen": 0}, "nominal_atomic_percent": {"Al": 32.65, "Mg": 6.12, "O": 59.18, "Si": 2.04}, "method": "The learned potential PET-MAD-S 1.6 cooled 6 melts of about 98 atoms (starting temperature 3100 to 3500 K) at 69 to 77 K/ps, with its pressure corrected to DFT's, to 45% of their starting temperature, and then to 300 K in a few ps. r²SCAN+rVV10 then relaxed each glass's atoms and volume at 0 K. Springs kept the hot anions from pairing. So fast a quench leaves more disorder than a real glass has, and the composition may really crystallise or unmix. VASP then calculated the cells in r²SCAN+rVV10 at one k-point, without spin. A cell counts as relaxed if no force is over 0.15 eV/Å. A learned potential proposes how the ions follow a strain or a field, and directions in which it slides are pinned. That can leave one cell's modulus a fifth too high. The moduli are Voigt's averages, an upper bound. Neighbours are counted within 1.32 times the cation's usual distance to its three nearest anions, and their means are over the cations. The mean bond length averages each kind of bond's median. The formation energy is from the elements' crystals and molecules, whose runs had their own cutoff and k-meshes, with no correction. The electrons' responses are plain r²SCAN's. The spectrum is of independent electrons on a finer mesh, with the empty bands raised by HSE06's shift. Tauc's line is fitted where α is 30,000 to 200,000 per cm, and no gap is given where it ends well below the cells' lowest transitions. The index is at 633 nm, from ε∞ in a finite field, with that spectrum's dispersion.", "check_against_measurements": {"summary": "Against measurements on dense films and bulk glasses of oxides and oxynitrides, this method's mean error, and its root-mean-square error in a change, were: density 1% low and 5% (45 cases); Young's modulus 18% low and 21% (29 cases); index 1% high and 3% (34 cases); dielectric constant κ 3% low and 37% (76 cases); Tauc gap 13% low and 23% (31 cases, and 1 with no value). Over amorphous materials of all sorts, they were 1% high and 2% for 50 bond lengths, and 1% high and 13% for 53 coordination numbers. No formation energy or thermal conductivity was compared.", "properties": {"density": {"bar": "met", "least_change_taken_as_resolved": "12%"}, "Young's modulus": {"bar": "missed, with an error in a change of 21% (23% among films), against a bar of 11% and 64% for predicting no change", "least_change_taken_as_resolved": "26%"}, "refractive index": {"bar": "missed, with an error in a change of 4.1% among films, against a bar of 3.5% and 19% for predicting no change", "least_change_taken_as_resolved": "7%"}, "dielectric constant κ": {"bar": "missed, with an error in a change of 37% (45% among films), against a bar of 15% and 90% for predicting no change", "least_change_taken_as_resolved": "57%"}, "Tauc gap": {"bar": "missed, with an error in a change of 23%, against a bar of 9% and 39% for predicting no change", "least_change_taken_as_resolved": "26%"}, "mean bond length": {"bar": "missed, with an error in a change of 2.7% among films, against a bar of 2% and 22% for predicting no change", "least_change_taken_as_resolved": "4%"}, "mean coordination number": {"bar": "missed, with an error in a change of 13% (15% among films), against a bar of 10% and 69% for predicting no change", "least_change_taken_as_resolved": "17%"}}}, "density_g_per_cm3": {"mean": 3.07, "standard_error": 0.047, "cells": 6}, "youngs_modulus_gpa": {"mean": 144.821, "standard_error": 8.314, "cells": 5}, "refractive_index": {"mean": 1.651, "standard_error": 0.005, "cells": 4}, "static_dielectric_constant": {"mean": 8.573, "standard_error": 0.165, "cells": 4}, "tauc_gap_ev": {"mean": 5.413, "standard_error": 0.091, "cells": 4}, "mean_coordination": {"mean": 4.533, "standard_error": 0.063, "cells": 6}, "mean_bond_length_angstrom": {"mean": 1.832, "standard_error": 0.006, "cells": 6}, "formation_energy_ev_per_atom": {"mean": -3.18, "standard_error": 0.006, "cells": 6}, "reuss_lower_bound_on_youngs_modulus_gpa": 137.057, "neighbours": {"Al": {"O": {"number": 4.464, "median_distance_angstrom": 1.799}}, "Mg": {"O": {"number": 5.083, "median_distance_angstrom": 2.04}}, "O": {"Al": {"number": 2.463, "median_distance_angstrom": 1.799}, "Mg": {"number": 0.526, "median_distance_angstrom": 2.04}, "Si": {"number": 0.138, "median_distance_angstrom": 1.624}}, "Si": {"O": {"number": 4.0, "median_distance_angstrom": 1.624}}}, "spectrum": {"note": "Near and below the gap it includes the defect states that so fast a quench leaves.", "photon_energy_ev": [4.4, 4.9, 5.4, 5.9, 6.4, 6.9, 7.4, 7.9, 8.4], "epsilon_2": [0.0, 0.0, 0.007, 0.058, 0.16, 0.298, 0.507, 0.689, 0.902]}, "notes_on_the_results": {"remarks": ["Cell 2 gave no elastic constants. They came out unstable, which this method's noise can cause.", "HSE06's highest filled and lowest empty levels at Γ, which may be a defect's, lie 5.17, 5.60, 5.55, 5.23 eV apart in the cells. It puts the six levels on each side of the gap 1.14 eV further apart, on average, than r²SCAN does.", "Tauc's line is fitted to the cells' mean r²SCAN spectrum of independent electrons, raised by that much, where α is 30,000 to 200,000 cm⁻¹. α first reaches 10,000 cm⁻¹ at 5.95 eV and 100,000 cm⁻¹ at 7.40 eV.", "The cells' own indices are 1.660, 1.659, 1.642, 1.643, and those cells' mean density is 3.023 g/cm³."]}, "run_times": ["melt and quench on the learned potential PET-MAD-S 1.6 (with VASP's single points, to correct its pressure), 6 runs (98 atoms): 4,483 to 6,555 s each on 4 vCPUs (AMD EPYC).", "r²SCAN+rVV10 relaxation in VASP, 6 runs (98 atoms): 171 to 435 s each on 16 vCPUs (AMD EPYC, Intel Xeon).", "r²SCAN response to a field in VASP, 4 runs (98 atoms): 378 to 953 s each on 16 vCPUs (AMD EPYC, Intel Xeon).", "r²SCAN+rVV10 force constants in VASP, 4 runs (98 atoms): 322 to 753 s each on 16 vCPUs (AMD EPYC, Intel Xeon).", "r²SCAN+rVV10 elastic constants in VASP, 5 runs (98 atoms): 548 to 1,049 s each on 16 vCPUs (AMD EPYC, Intel Xeon).", "HSE06 levels in VASP, 4 runs (98 atoms): 70 to 149 s each on 16 vCPUs (AMD EPYC, Intel Xeon).", "r²SCAN optical spectrum in VASP, 4 runs (98 atoms): 232 to 428 s each on 16 vCPUs (AMD EPYC, Intel Xeon).", "r²SCAN+rVV10 elastic constants in VASP, with no result: 816 s on 16 vCPUs (Intel Xeon)."]}